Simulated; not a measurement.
{"formula": "Ni2Rh6Pt", "space_group": "C2/m", "property": "band gap", "method": {"name": "HSE06, without phonons or spin–orbit coupling", "program": "dft", "known_error": "In our tests HSE06 closed several narrow gaps, of up to 0.3 eV, and an optical one of 0.75 eV. A zero can also be false where the real crystal has a lower symmetry."}, "notes": ["The remaining notes are on the crystal's structure and ground state.", "r²SCAN can give a metal moments that are too large, or that the real one lacks, and can choose the wrong order."], "structure": {"cell": {"a": 11.497, "b": 2.676, "c": 8.034, "beta": 103.56}, "sites": [["Ni", "4i", 0.3338, 0, 0.7777], ["Rh", "4i", 0.0029, 0, 0.335], ["Rh", "4i", 0.3296, 0, 0.1151], ["Rh", "4i", 0.3294, 0, 0.4409], ["Pt", "2a", 0, 0, 0]], "relaxed_in": "r²SCAN", "starting_structure": "a calculated one from the Alexandria database"}, "values": {"band_gap_eV": 0.0}, "ground_state": {"method": "r²SCAN", "program": "dft", "energy_above_hull_meV_per_atom": 45, "band_gap_eV": 0.0, "band_gap_with_spin_orbit_eV": 0.0, "magnetic_order": "ferromagnetic"}, "notes_on_the_results": {"notes": ["Neither spin has a gap at the Fermi level in HSE06."]}, "run_times": {"this_property": ["HSE06 single point with band energies (9 atoms, 144 k-points, bands at 11 k-points, spin-polarised): 50 s on 16 vCPUs (AMD EPYC).", "HSE06 single point (9 atoms, 144 k-points, spin-polarised): 74 s on 16 vCPUs (AMD EPYC).", "Together these used 33 vCPU-minutes."]}}